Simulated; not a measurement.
{"formula": "C17H16N2O5", "space_group": "Cc", "property": "band gap", "method": {"name": "HSE06, without phonons or spin–orbit coupling, but for the values that name the coupling", "program": "dft", "known_error": ""}, "notes": ["HSE06's band edges were sought on its k-mesh, at points where the ground state's bands lie at or near their edges, and where its own levels pointed to a narrower gap. So a place that symmetry doesn't fix is usually taken from those bands, and is only rough.", "Coordinates of k are in the reciprocal axes of the conventional cell."], "structure": {"cell": {"a": 17.337, "b": 11.55, "c": 7.499, "beta": 94.56}, "sites": [["C", "4a", 0, 0.0112, 0], ["C", "4a", 0.0005, 0.1169, 0.4758], ["C", "4a", 0.104, 0.3543, 0.1902], ["C", "4a", 0.1104, 0.472, 0.2267], ["C", "4a", 0.1664, 0.2837, 0.2417], ["C", "4a", 0.1764, 0.5206, 0.314], ["C", "4a", 0.1906, 0.1318, 0.8309], ["C", "4a", 0.2226, 0.1996, 0.7035], ["C", "4a", 0.234, 0.3306, 0.3262], ["C", "4a", 0.2384, 0.4492, 0.3624], ["C", "4a", 0.2376, 0.067, 0.9523], ["C", "4a", 0.302, 0.2535, 0.3783], ["C", "4a", 0.3031, 0.2048, 0.6969], ["C", "4a", 0.3174, 0.0718, 0.9447], ["C", "4a", 0.3507, 0.1407, 0.8193], ["C", "4a", 0.3726, 0.277, 0.2708], ["C", "4a", 0.4352, 0.3143, 0.4115], ["H", "4a", 0.0371, 0.1353, 0.3671], ["H", "4a", 0.026, 0.1591, 0.596], ["H", "4a", 0.0511, 0.3197, 0.1247], ["H", "4a", 0.1284, 0.1294, 0.8359], ["H", "4a", 0.1623, 0.1914, 0.2162], ["H", "4a", 0.1787, 0.3874, 0.8409], ["H", "4a", 0.185, 0.2492, 0.6098], ["H", "4a", 0.2122, 0.0137, 0.0512], ["H", "4a", 0.2908, 0.4846, 0.4296], ["H", "4a", 0.2843, 0.1628, 0.3636], ["H", "4a", 0.3611, 0.3432, 0.1688], ["H", "4a", 0.355, 0.0214, 0.0373], ["H", "4a", 0.3907, 0.1982, 0.2065], ["H", "4a", 0.4129, 0.143, 0.8153], ["H", "4a", 0.4432, 0.3487, 0.9368], ["H", "4a", 0.493, 0.2835, 0.3909], ["O", "4a", 0.051, 0.067, 0.079], ["O", "4a", 0.0499, 0.3503, 0.7161], ["O", "4a", 0.4155, 0.2667, 0.5715], ["O", "4a", 0.4361, 0.4397, 0.4156], ["O", "4a", 0.4938, 0.0083, 0.0669], ["N", "4a", 0.0468, 0.4519, 0.6665], ["N", "4a", 0.3319, 0.2774, 0.5667]], "relaxed_in": "r²SCAN+rVV10", "starting_structure": "a measured one from the Crystallography Open Database"}, "values": {"band_gap_eV": 2.49, "gap_type": "direct", "valence_top_at": "near k = (1, 0, −0.27)", "conduction_bottom_at": "near k = (1, 0, −0.27)", "least_direct_gap_eV": 2.49, "band_gap_with_spin_orbit_eV": 2.49}, "ground_state": {"method": "r²SCAN+rVV10", "program": "dft", "energy_above_hull_meV_per_atom": 329, "band_gap_eV": 1.55, "magnetic_order": "none"}, "notes_on_the_results": {"notes": ["The valence bands are as high at a point near k = (0.49, 0, −0.26), to within 0.01 eV.", "The conduction bands are as low at the zone-boundary point k = (1, 0, 0), to within 0.01 eV.", "Spin–orbit coupling doesn't change the gap in r²SCAN on this structure, and so is taken not to change HSE06's.", "The remaining notes are on the crystal's structure and ground state.", "Its volume ends 6% smaller than in the measured structure from which it began. The calculation leaves out thermal and zero-point expansion."]}, "run_times": {"this_property": ["HSE06 single point with band energies (80 atoms, 12 k-points, bands at 6 k-points): 71 s on 32 vCPUs (Intel Xeon).", "r²SCAN single point, 2 runs (80 atoms): 7 s (12 k-points) and 42 s (60 k-points) on 16 vCPUs.", "r²SCAN single point with band energies, 2 runs (80 atoms, 12 k-points): 23 s (bands at 38 k-points) and 35 s (bands at 45 k-points) on 16 vCPUs (AMD EPYC).", "r²SCAN+SOC single point with band energies (80 atoms, 12 k-points, with a search for the band edges over many further k-points): 5.1 min on 16 vCPUs (Intel Xeon).", "Together these used 2.5 vCPU-hours.", "Of these, the runs added for a study of the band edges with spin–orbit coupling (methods run: r²SCAN, r²SCAN+SOC) used 1.8 vCPU-hours.", "A calculation may also rest on runs that weren't added for it."]}}